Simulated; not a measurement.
{"formula": "Na3CeI4Br2", "space_group": "C2", "property": "Bader charges", "method": {"name": "r²SCAN+U (U = 1 eV on Ce), with Bader's analysis of the density", "program": "our DFT code", "known_error": "In our tests on over 100 crystals, our DFT code's and VASP's mean charges of an element differed by 0.01 e in the median, and by about 0.3 e at most, in perchlorates, where our DFT code's match a calculation with all the electrons."}, "notes": ["A Bader charge is not an oxidation state: in a salt it's usually smaller, and in an alloy it also counts how the atoms share the space.", "Our own script averages the atoms' charges, and gives any maximum of the density on a bond between two like atoms of a non-metal or metalloid to those atoms.", "The values leave out spin–orbit coupling.", "The remaining notes are on the crystal's structure and ground state.", "In our tests on UO₂, CeO₂ and CeF₃, the gap in r²SCAN+U was about 1 to 3 eV too narrow (against the measured gaps in Chen and Kaltsoyannis, J. Phys. Chem. C 126, 11426, 2022; Lukens et al., Chemical Science, 2023; and Itoh et al., Journal of Luminescence, 2009).", "r²SCAN+U can choose the wrong magnetic order, or give one to a crystal that really has none."], "caution": "The crystal's structure or ground state is in some doubt; see the notes after the results.", "structure": {"cell": {"a": 7.823, "b": 13.281, "c": 7.824, "beta": 111.05}, "sites": [["Na", "2a", 0, 0, 0], ["Na", "2a", 0, 0.3378, 0], ["Na", "2b", 0, 0.8568, 0.5], ["Ce", "2a", 0, 0.6583, 0], ["I", "4c", 0.2391, 0.6697, 0.7504], ["I", "4c", 0.248, 0.8285, 0.2542], ["Br", "4c", 0.2465, 0.4995, 0.213]], "relaxed_in": "r²SCAN+U (U = 1 eV on Ce)", "starting_structure": "a calculated one, made by putting other elements into a structure from the Materials Project or the Crystallography Open Database and relaxing it with the learned potential PET-OMat"}, "values": {"mean_charges_e": {"Na": 0.88, "Ce": 1.92, "I": -0.74, "Br": -0.79}, "mean_basin_volumes_Å3": {"Na": 10.3, "Ce": 22.0, "I": 55.9, "Br": 45.6}}, "ground_state": {"method": "r²SCAN+U", "program": "our DFT code", "energy_above_hull_meV_per_atom": 16, "magnetic_order": "ferromagnetic", "kind_of_order_is_decided_in_this_method": false}, "notes_on_the_results": {"notes": ["The basins leave out 3% of the cell, where the density is under 0.001 electrons per bohr³.", "The remaining notes are on the crystal's structure and ground state.", "The magnetic order is undecided, since the lowest states are too close to rank with confidence. The spins lie 7.7 Å or more apart and hardly couple, so they would be paramagnetic at all but the lowest temperatures."]}, "run_times": {"this_property": ["Our DFT code, r²SCAN+U single point with Bader charges (10 atoms, 180 k-points, spin-polarised): 74 s on 16 vCPUs (Intel Xeon)."]}}